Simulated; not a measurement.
{"subject": "A step of wet etching: the Si–Si bond of SiH(OSiH₃)₂–SiH₃, attacked in water by OH⁻ with N(CH₃)₄⁺, with 3 further water molecules", "context": "The cluster is a free molecule that stands for one site of silicon's native oxide, with no lattice to hold it. The etchant is met in concentrated TMAH. Clusters and etchants are crossed systematically, so this needn't be a workable etch, and one step's rate isn't a film's etch rate.", "cluster_smiles": "[SiH3]O[SiH:1](O[SiH3])[SiH3:2]", "etchant_smiles": "[OH-:3].C[N+](C)(C)C", "numbered_atoms": "1 is the centre, 2 leaves it, and 3 or an atom like it attacks. Protons on N, O, S and halogens are free to move, so the names are of the starting forms.", "total_charge": 0, "method": {"search": "A learned potential (OrbMol-v2), with a correction for the solvent that we fitted to DFT, searched at random for the complexes, intermediates and saddles, with protons passing directly or by way of the other molecules. It kept only paths on which the named etchant breaks the named bond, though a water may bind the centre too, and which leave the cluster's other bonds whole. So an attack by another of the molecules, on another bond or on a capping group may be faster. Most of that search ran on a quicker network that we taught to copy the potential, which then refined the lowest. All structures are closed shells, so no path by way of radicals, or of the solid's own electrons and holes, was searched.", "structures_and_vibrations": "B3LYP-D4 in PySCF, in a C-PCM continuum of water with SMD's radii (but at least 2 Å for metals), then converged the lowest candidates, followed each saddle downhill to both its ends by relaxations in short steps, and gave the vibrations, by differences of its forces. Its basis is def2-SVP on H to F, and def2-TZVP on heavier atoms without the main groups' f functions, with diffuse functions on N, chalcogens and halogens. Every structure, vibration and energy here is from DFT or beyond. ", "energies": "Final energies are single points by PySCF, in the def2-TZVPD basis with density fitting, in SMD's continuum of water at 25 °C, with SMD18's radii for Br and I and at least 2 Å for each metal. Elements past Kr have def2's scalar-relativistic core potentials, and there is no other relativity, no spin–orbit coupling and no counterpoise correction. The second continuum is C-PCM, with 1.2 times the van der Waals radii (1.32 Å for H, and at least 2.4 Å for metals) and no surface tensions. The values in a vacuum are on the same structures. There most ions with two or more negative charges don't bind their last electrons, which only the basis holds in. CCSD(T) is a composite estimate of its basis limit in a vacuum, with ωB97M-V's solvation energy added: Hartree–Fock in quadruple zeta, MP2's correlation extrapolated from triple and quadruple zeta (both by PySCF), and Psi4's DLPNO-CCSD(T) less its local MP2 in triple zeta, with its normal cut-offs, but for a tight one on pairs and looser ones on triples. The bases are jun-cc-pV(n+d)Z for H, B to F and Al to Cl, cc-pwCVnZ for the d block, and aug-cc-pwCVnZ less its highest diffuse shell for the heavier p block, with core potentials from Cu on. The d block's outer cores and the heavier p block's d shells are correlated, and other cores are frozen. On 14 small reactions of ours, the local approximation was 0.014 eV (0.6% of their mean size) from canonical CCSD(T) on average, and at most 0.04 eV (3%), and bound every complex a little too weakly.", "charges_and_bond_orders": "Charges, Wiberg's bond orders (both in intrinsic atomic orbitals) and frontier levels are ωB97M-V's in SMD. Atoms are numbered by their lines in that point's own structure, and angles are in degrees.", "free_energies": "A free energy adds to each method's energy the zero-point and thermal terms of a rigid rotor and harmonic oscillator, with Grimme's free-rotor entropy for soft modes, at 1 mol/L. Each state is the lowest arrangement that was found for it, with no symmetry number or entropy of conformers, so values are for one bond. Changes of conformer and of hydrogen bonds, the moves of protons away from an intermediate's centre or within the reactants' and products' complexes, and a metal's uptake of water are all taken to be fast.", "barriers_and_rates": "The barrier is the largest rise in free energy along the path, from the separate reactants, their complex, or any intermediate that is reached before that rise's top. B3LYP-D4, with estimated thermal terms, judges which minima off the path are so reached. But where such a minimum seemed deep enough to raise the barrier, and its way in lay within about 30 kJ/mol of that top, ωB97M-V at 25 °C settles it for all methods. Every method's barrier is along the path that is lowest by ωB97M-V, which needn't be its own lowest. Rates are Eyring's, with no tunnelling or recrossing. The continuum is that of pure water at 25 °C at every temperature, which is a rough stand-in for a hot or concentrated bath, and its own entropy is counted in the energy. Bringing molecules together costs a gas's entropy here, so a barrier from the separate reactants probably grows too fast with temperature, by roughly 15 kJ/mol in 100 K, and these rates give no reliable activation energy."}, "known_errors": "These calculations missed their check against measurements, in every method. On 31 measured rates of molecules in water, ωB97M-V's barriers are 13 kJ/mol (17%) off on average, which is over a hundredfold in rate. It orders 49 of 53 clearly different pairs of molecules' rates rightly, but its differences are about as far off as the measured ones are large. Against 19 etch rates of Si, Ge and their compounds, each taken as one site's barrier, it's 27 kJ/mol (30%) off, and orders only 16 of 21 clear pairs rightly, so it doesn't predict selectivities. Its 22 activation energies are 30 kJ/mol (51%) too low on average. No molecule tested an oxidation, fluoride's attack on Si, or any bond of Si or Ge but Si–O, and nothing tested HfO₂, ZrO₂, a low-k film or any III–V compound but AlN. For Si–Si and Si–H bonds, ωB97M-V's barriers are 4 kJ/mol (5%) off on average against five etch rates of silicon, in baths with no oxidant. Water's own path also runs in such a bath, so a barrier above water's doesn't mean that this etchant slows the step. In our own tests, three new searches in place of the one, with an earlier and less thorough way of following them up, moved 102 barriers by 4 kJ/mol (6%) on average, 13 of them by over 10, and by at most 26. Converging and vibrating the structures again in a triple-zeta basis on every atom moved 21 smaller cases' barriers by 1.2 kJ/mol (1.4%) on average, and by at most 4. The forces leave out the grid's response. Adding it, on a finer grid, moved 34 structures' free energies by 0.3 kJ/mol on average (0.4% of a typical barrier), and by at most 3.", "separate_reactants": {"about": "The zero of every level is the cluster alone at 1 mol/L, and the etchant together with its waters at 1 mol/L, each in the continuum. That leaves out the coming together of C₄H₁₂N⁺ and OH⁻ from a dilute bath, whose free energy is +6 kJ/mol by ωB97M-V at 1 mol/L, from three waters round each.", "cluster": {"centre": "Si3", "centre's_charge": 1.24, "centre's_neighbours": [{"atoms": "Si3–Si4", "group": "SiH₃, which leaves", "length_ang": 2.351, "bond_order": 0.93, "charge": 0.31}, {"atoms": "Si3–O2", "group": "O(Si)", "length_ang": 1.641, "bond_order": 0.73, "charge": -1.01, "hydrogen_bonds_accepted": 0, "angle_from_the_leaving_atom": 110}, {"atoms": "Si3–O5", "group": "O(Si)", "length_ang": 1.641, "bond_order": 0.73, "charge": -1.01, "hydrogen_bonds_accepted": 0, "angle_from_the_leaving_atom": 110}, {"atoms": "Si3–H10", "group": "H", "length_ang": 1.479, "bond_order": 0.88, "charge": -0.18, "angle_from_the_leaving_atom": 114}], "highest_filled_eV": -9.711, "lowest_empty_eV": 0.897}, "etchant_with_its_waters": {"molecules": "C₄H₁₂N⁺ + OH⁻ + 3 H₂O", "highest_filled_eV": -9.823}}, "mechanism": "associative: the centre takes a new group, and the bond breaks afterwards", "lowest_path_found": [{"point": "the reactants' complex", "molecules": "Si₄H₁₀O₂ + C₄H₁₂N⁺ + OH⁻ + 3 H₂O", "free_energy_at_25_C_kJ_per_mol": {"ωB97M-V": 25.0, "PBE0-D3(BJ)": 28.6, "r²SCAN-D4": 27.8, "LC-ωPBE-D3(BJ)": 26.8, "ωB97M-V in C-PCM": 27.2}, "energy_without_thermal_terms_by_ωB97M-V_kJ_per_mol": -38.7, "centre": "Si3", "centre's_charge": 1.21, "centre's_neighbours": [{"atoms": "Si3–Si6", "group": "SiH₃, which leaves", "length_ang": 2.343, "bond_order": 0.93, "charge": 0.34}, {"atoms": "Si3–O2", "group": "O(Si)", "length_ang": 1.646, "bond_order": 0.71, "charge": -1.01, "hydrogen_bonds_accepted": 0, "angle_from_the_leaving_atom": 112}, {"atoms": "Si3–O4", "group": "O(Si)", "length_ang": 1.655, "bond_order": 0.7, "charge": -1.01, "hydrogen_bonds_accepted": 0, "angle_from_the_leaving_atom": 108}, {"atoms": "Si3–H19", "group": "H", "length_ang": 1.475, "bond_order": 0.87, "charge": -0.19, "angle_from_the_leaving_atom": 116}]}, {"point": "saddle 1", "what": "Between the two ends of its descents, Si3–O7 forms and H26 moves from O7 to O13.", "unstable_mode_per_cm": "683i", "that_mode_mostly_changes": ["O13–H26", "O7–H26"], "free_energy_at_25_C_kJ_per_mol": {"ωB97M-V": 28.9, "PBE0-D3(BJ)": 32.0, "r²SCAN-D4": 27.1, "LC-ωPBE-D3(BJ)": 31.4, "ωB97M-V in C-PCM": 28.4}, "energy_without_thermal_terms_by_ωB97M-V_kJ_per_mol": -37.0, "centre": "Si3", "centre's_charge": 1.19, "centre's_neighbours": [{"atoms": "Si3–Si6", "group": "SiH₃, which leaves", "length_ang": 2.338, "bond_order": 0.93, "charge": 0.34}, {"atoms": "Si3–O2", "group": "O(Si)", "length_ang": 1.652, "bond_order": 0.71, "charge": -1.0, "hydrogen_bonds_accepted": 0, "angle_from_the_leaving_atom": 113}, {"atoms": "Si3–O4", "group": "O(Si)", "length_ang": 1.672, "bond_order": 0.67, "charge": -1.02, "hydrogen_bonds_accepted": 0, "angle_from_the_leaving_atom": 107}, {"atoms": "Si3–O7", "group": "OH₂", "length_ang": 2.623, "bond_order": 0.11, "charge": -0.83, "hydrogen_bonds_accepted": 1, "angle_from_the_leaving_atom": 74}, {"atoms": "Si3–H19", "group": "H", "length_ang": 1.472, "bond_order": 0.87, "charge": -0.18, "angle_from_the_leaving_atom": 118}], "other_changing_bonds": [{"atoms": "O7–H26", "length_ang": 1.169, "bond_order": 0.48}, {"atoms": "O13–H26", "length_ang": 1.263, "bond_order": 0.39}]}, {"point": "intermediate 1", "what": "an adduct", "molecules": "Si₄H₁₁O₃⁻ + C₄H₁₂N⁺ + 3 H₂O", "free_energy_at_25_C_kJ_per_mol": {"ωB97M-V": -12.0, "PBE0-D3(BJ)": -5.1, "r²SCAN-D4": -4.9, "LC-ωPBE-D3(BJ)": -8.3, "ωB97M-V in C-PCM": -14.5}, "energy_without_thermal_terms_by_ωB97M-V_kJ_per_mol": -88.4, "centre": "Si3", "centre's_charge": 1.21, "centre's_neighbours": [{"atoms": "Si3–Si6", "group": "SiH₃, which leaves", "length_ang": 2.353, "bond_order": 0.9, "charge": 0.28}, {"atoms": "Si3–O2", "group": "O(Si)", "length_ang": 1.855, "bond_order": 0.46, "charge": -1.02, "hydrogen_bonds_accepted": 1, "angle_from_the_leaving_atom": 86}, {"atoms": "Si3–O4", "group": "O(Si)", "length_ang": 1.801, "bond_order": 0.51, "charge": -1.01, "hydrogen_bonds_accepted": 1, "angle_from_the_leaving_atom": 94}, {"atoms": "Si3–O15", "group": "OH", "length_ang": 1.703, "bond_order": 0.68, "charge": -0.87, "hydrogen_bonds_accepted": 1, "angle_from_the_leaving_atom": 120}, {"atoms": "Si3–H19", "group": "H", "length_ang": 1.495, "bond_order": 0.82, "charge": -0.23, "angle_from_the_leaving_atom": 122}]}, {"point": "saddle 2", "what": "Between the two ends of its descents, Si3–Si6 breaks.", "unstable_mode_per_cm": "68i", "that_mode_mostly_changes": ["Si3–Si6"], "free_energy_at_25_C_kJ_per_mol": {"ωB97M-V": -0.8, "PBE0-D3(BJ)": 9.3, "r²SCAN-D4": 6.9, "LC-ωPBE-D3(BJ)": 18.9, "ωB97M-V in C-PCM": -10.8}, "energy_without_thermal_terms_by_ωB97M-V_kJ_per_mol": -75.4, "centre": "Si3", "centre's_charge": 1.51, "centre's_neighbours": [{"atoms": "Si3–Si6", "group": "SiH₃, which leaves", "length_ang": 2.92, "bond_order": 0.38, "charge": -0.16}, {"atoms": "Si3–O2", "group": "O(Si)", "length_ang": 1.7, "bond_order": 0.61, "charge": -1.03, "hydrogen_bonds_accepted": 0, "angle_from_the_leaving_atom": 170}, {"atoms": "Si3–O4", "group": "O(Si)", "length_ang": 1.658, "bond_order": 0.68, "charge": -1.01, "hydrogen_bonds_accepted": 0, "angle_from_the_leaving_atom": 90}, {"atoms": "Si3–O15", "group": "OH", "length_ang": 1.657, "bond_order": 0.72, "charge": -0.87, "hydrogen_bonds_accepted": 1, "angle_from_the_leaving_atom": 86}, {"atoms": "Si3–H19", "group": "H", "length_ang": 1.474, "bond_order": 0.82, "charge": -0.21, "angle_from_the_leaving_atom": 74}]}, {"point": "intermediate 2", "what": "an intermediate with the bond broken and a new group on the centre", "molecules": "Si₃H₈O₃ + C₄H₁₂N⁺ + SiH₃⁻ + 3 H₂O", "free_energy_at_25_C_kJ_per_mol": {"ωB97M-V": -29.0, "PBE0-D3(BJ)": -18.1, "r²SCAN-D4": -19.5, "LC-ωPBE-D3(BJ)": -7.2, "ωB97M-V in C-PCM": -39.0}, "energy_without_thermal_terms_by_ωB97M-V_kJ_per_mol": -96.9, "centre": "Si3", "centre's_charge": 1.68, "centre's_neighbours": [{"atoms": "Si3–Si6", "group": "SiH₃, which leaves", "length_ang": 4.663, "bond_order": 0, "charge": -0.29}, {"atoms": "Si3–O2", "group": "O(Si)", "length_ang": 1.63, "bond_order": 0.72, "charge": -1.02, "hydrogen_bonds_accepted": 0, "angle_from_the_leaving_atom": 65}, {"atoms": "Si3–O4", "group": "O(Si)", "length_ang": 1.628, "bond_order": 0.73, "charge": -1.01, "hydrogen_bonds_accepted": 0, "angle_from_the_leaving_atom": 71}, {"atoms": "Si3–O15", "group": "OH", "length_ang": 1.628, "bond_order": 0.78, "charge": -0.91, "hydrogen_bonds_accepted": 1, "angle_from_the_leaving_atom": 79}, {"atoms": "Si3–H19", "group": "H", "length_ang": 1.469, "bond_order": 0.85, "charge": -0.21, "angle_from_the_leaving_atom": 173}]}, {"point": "saddle 3", "what": "Between the two ends of its descents, H39 moves from O13 to Si6.", "unstable_mode_per_cm": "974i", "that_mode_mostly_changes": ["O13–H39", "Si6–H39"], "free_energy_at_25_C_kJ_per_mol": {"ωB97M-V": -27.3, "PBE0-D3(BJ)": -19.8, "r²SCAN-D4": -29.5, "LC-ωPBE-D3(BJ)": -9.2, "ωB97M-V in C-PCM": -34.5}, "energy_without_thermal_terms_by_ωB97M-V_kJ_per_mol": -84.2, "centre": "Si3", "centre's_charge": 1.66, "centre's_neighbours": [{"atoms": "Si3–Si6", "group": "SiH₃, which leaves", "length_ang": 4.029, "bond_order": 0, "charge": -0.09}, {"atoms": "Si3–O2", "group": "O(Si)", "length_ang": 1.629, "bond_order": 0.73, "charge": -1.01, "hydrogen_bonds_accepted": 0, "angle_from_the_leaving_atom": 155}, {"atoms": "Si3–O4", "group": "O(Si)", "length_ang": 1.652, "bond_order": 0.68, "charge": -1.01, "hydrogen_bonds_accepted": 1, "angle_from_the_leaving_atom": 88}, {"atoms": "Si3–O13", "group": "OH", "length_ang": 1.615, "bond_order": 0.83, "charge": -0.96, "hydrogen_bonds_accepted": 1, "angle_from_the_leaving_atom": 44}, {"atoms": "Si3–H19", "group": "H", "length_ang": 1.477, "bond_order": 0.82, "charge": -0.23, "angle_from_the_leaving_atom": 86}], "other_changing_bonds": [{"atoms": "Si6–H39", "length_ang": 1.911, "bond_order": 0.47}, {"atoms": "O13–H39", "length_ang": 1.176, "bond_order": 0.44}]}, {"point": "the products' complex", "molecules": "Si₃H₇O₃⁻ + C₄H₁₂N⁺ + SiH₄ + 3 H₂O", "free_energy_at_25_C_kJ_per_mol": {"ωB97M-V": -135.7, "PBE0-D3(BJ)": -113.4, "r²SCAN-D4": -126.0, "LC-ωPBE-D3(BJ)": -122.2, "ωB97M-V in C-PCM": -136.6}, "energy_without_thermal_terms_by_ωB97M-V_kJ_per_mol": -206.1, "centre": "Si3", "centre's_charge": 1.62, "centre's_neighbours": [{"atoms": "Si3–Si6", "group": "SiH₄, which leaves", "length_ang": 4.095, "bond_order": 0, "charge": 0.57}, {"atoms": "Si3–O2", "group": "O(Si)", "length_ang": 1.652, "bond_order": 0.67, "charge": -1.02, "hydrogen_bonds_accepted": 0}, {"atoms": "Si3–O4", "group": "O(Si)", "length_ang": 1.653, "bond_order": 0.67, "charge": -1.02, "hydrogen_bonds_accepted": 0}, {"atoms": "Si3–O7", "group": "O", "length_ang": 1.584, "bond_order": 0.99, "charge": -1.07, "hydrogen_bonds_accepted": 2}, {"atoms": "Si3–H19", "group": "H", "length_ang": 1.484, "bond_order": 0.81, "charge": -0.24}]}], "barrier": {"at_25_C_kJ_per_mol": {"ωB97M-V": 28.9, "PBE0-D3(BJ)": 32.0, "r²SCAN-D4": 27.8, "LC-ωPBE-D3(BJ)": 31.4, "ωB97M-V in C-PCM": 28.4}, "range_over_the_methods_kJ_per_mol": 4.2, "that_range_as_percent_of_ωB97M-V's_barrier": 15, "by_ωB97M-V_it_runs": "from the separate reactants to saddle 1", "its_parts_by_ωB97M-V_kJ_per_mol": {"energy_in_a_vacuum": -49.9, "the_continuum": 13.0, "zero_point_energy": 3.6, "thermal_enthalpy": -2.4, "minus_T_times_entropy": 64.7}, "the_same_rise_by_the_structures'_B3LYP-D4_kJ_per_mol": 37.4}, "rates": [{"celsius": 25, "barrier_by_ωB97M-V_kJ_per_mol": 28.9, "log10_of_the_rate_per_second_with_1_mol_per_L_of_etchant_with_its_parts_together": {"ωB97M-V": 7.7, "PBE0-D3(BJ)": 7.2, "r²SCAN-D4": 7.9, "LC-ωPBE-D3(BJ)": 7.3, "ωB97M-V in C-PCM": 7.8}}, {"celsius": 80, "barrier_by_ωB97M-V_kJ_per_mol": 40.7, "log10_of_the_rate_per_second_with_1_mol_per_L_of_etchant_with_its_parts_together": {"ωB97M-V": 6.8, "PBE0-D3(BJ)": 6.4, "r²SCAN-D4": 7.1, "LC-ωPBE-D3(BJ)": 6.5, "ωB97M-V in C-PCM": 6.9}}], "net_reaction": {"about": "That bond's reaction with the neutral reagent, between separate molecules in the continuum with no explicit water, each at 1 mol/L but for water, which is pure. Against eight measured equilibria, ωB97M-V's net reactions are 28 kJ/mol (109%) too favourable for the four in which HF replaces a borate's OH, and 6 (47%) off on average for the rest.", "smiles": "O + [SiH3]O[SiH]([SiH3])O[SiH3] >> O[SiH](O[SiH3])O[SiH3] + [SiH4]", "free_energy_at_25_C_kJ_per_mol": {"ωB97M-V": -132.9, "PBE0-D3(BJ)": -111.3, "r²SCAN-D4": -126.8, "LC-ωPBE-D3(BJ)": -117.4, "CCSD(T)": -127.8, "ωB97M-V in C-PCM": -136.9}, "energy_without_thermal_terms_by_ωB97M-V_kJ_per_mol": -119.0}, "starts_in_the_search": 8096, "series": ["SiH–SiH₃, with SiH₃ or OSiH₃ on the centre, in which what changes is the number of OSiH₃ groups on the centre", "SiH(OSiH₃)₂–SiH₃ with each etchant"], "structures_ang": {"the separate cluster": ["Si -0.130 -2.521 0.706", "O -0.187 -1.541 -0.617", "Si -0.222 -0.019 -1.230", "Si -2.047 1.151 -0.322", "O 1.175 0.759 -0.861", "Si 2.127 1.476 0.278", "H 1.213 -2.439 1.330", "H -1.158 -2.097 1.688", "H -0.397 -3.907 0.261", "H -0.267 -0.149 -2.703", "H -3.322 0.463 -0.657", "H -2.097 2.537 -0.858", "H -1.918 1.218 1.158", "H 3.106 2.340 -0.419", "H 1.288 2.294 1.187", "H 2.836 0.436 1.060"], "the reactants' complex": ["Si -2.598 0.064 -1.199", "O -1.050 -0.399 -1.498", "Si 0.026 -1.644 -1.443", "O 1.357 -1.086 -2.253", "Si 1.932 -0.123 -3.451", "Si -0.775 -3.546 -2.551", "O -1.975 -2.783 0.175", "C 1.798 3.375 1.387", "N 1.257 2.139 0.733", "C 0.740 2.484 -0.632", "C 2.350 1.121 0.613", "C 0.139 1.581 1.562", "O -1.495 -1.935 2.580", "O -2.579 0.339 3.257", "O 1.102 -1.695 2.807", "H -2.789 1.373 -1.869", "H -2.836 0.231 0.252", "H -3.564 -0.911 -1.757", "H 0.513 -1.864 -0.068", "H 3.172 0.536 -2.976", "H 0.933 0.912 -3.815", "H 2.241 -0.945 -4.647", "H -0.155 -3.655 -3.904", "H -0.431 -4.786 -1.807", "H -2.247 -3.492 -2.741", "H -1.823 -2.450 1.129", "H 0.986 4.107 1.471", "H 2.175 3.106 2.381", "H 2.608 3.772 0.764", "H 1.572 2.863 -1.236", "H -0.037 3.250 -0.525", "H 0.317 1.579 -1.080", "H 1.940 0.223 0.138", "H 3.153 1.542 -0.003", "H 2.718 0.885 1.618", "H 0.527 1.349 2.561", "H -0.656 2.332 1.624", "H -0.232 0.671 1.081", "H -1.800 -2.616 3.196", "H -2.167 -0.553 2.987", "H -2.903 0.718 2.427", "H -2.934 -2.846 0.068", "H 0.095 -1.798 2.717", "H 1.398 -1.425 1.926"], "saddle 1": ["Si -0.608 -2.892 0.090", "O 0.588 -1.768 0.027", "Si 1.489 -0.732 0.944", "O 2.638 -0.190 -0.143", "Si 3.481 -0.729 -1.445", "Si 2.650 -1.825 2.654", "O -0.297 -1.255 2.792", "C -0.627 -0.033 -2.822", "N -0.971 1.305 -2.237", "C -1.767 1.111 -0.982", "C 0.291 2.050 -1.921", "C -1.780 2.090 -3.224", "O -2.417 -0.169 2.315", "O -1.566 2.294 2.545", "O 0.287 0.978 4.281", "H -0.586 -3.605 -1.211", "H -1.936 -2.259 0.257", "H -0.377 -3.873 1.176", "H 0.764 0.506 1.273", "H 2.606 -0.810 -2.640", "H 4.052 -2.075 -1.180", "H 4.581 0.227 -1.710", "H 2.685 -1.017 3.901", "H 2.043 -3.147 2.964", "H 4.067 -2.075 2.259", "H -1.335 -0.780 2.543", "H -1.559 -0.562 -3.050", "H -0.042 0.127 -3.736", "H -0.040 -0.591 -2.085", "H -1.163 0.542 -0.268", "H -2.681 0.560 -1.230", "H -2.012 2.096 -0.569", "H 0.023 3.017 -1.481", "H 0.880 1.457 -1.214", "H 0.852 2.195 -2.852", "H -1.186 2.220 -4.137", "H -2.699 1.533 -3.442", "H -2.020 3.064 -2.781", "H -2.701 -0.419 1.425", "H -1.928 1.358 2.387", "H -1.084 2.514 1.735", "H -0.457 -2.116 3.202", "H -0.294 1.571 3.758", "H 0.157 0.105 3.833"], "intermediate 1": ["Si -1.423 3.185 1.349", "O 0.100 2.600 1.400", "Si 0.644 0.835 1.235", "O 1.189 -0.875 1.080", "Si 0.774 -2.196 1.956", "Si 1.507 1.477 -0.858", "O 2.104 4.408 1.816", "C -2.566 -2.248 -0.575", "N -2.064 -1.525 -1.788", "C -2.759 -2.051 -3.008", "C -0.587 -1.741 -1.923", "C -2.347 -0.060 -1.645", "O 4.329 0.733 2.095", "O 3.756 -1.317 0.234", "O 1.589 1.011 2.641", "H -2.266 2.646 2.453", "H -2.108 2.854 0.069", "H -1.376 4.665 1.479", "H -0.775 0.396 1.397", "H 1.756 -2.463 3.040", "H 0.737 -3.385 1.066", "H -0.567 -2.026 2.577", "H 0.425 2.055 -1.706", "H 2.523 2.558 -0.691", "H 2.155 0.413 -1.679", "H 2.840 4.093 1.271", "H -2.327 -3.313 -0.680", "H -2.071 -1.830 0.309", "H -3.651 -2.103 -0.506", "H -3.836 -1.876 -2.897", "H -2.552 -3.124 -3.091", "H -2.373 -1.517 -3.884", "H -0.404 -2.815 -2.053", "H -0.232 -1.184 -2.798", "H -0.093 -1.382 -1.014", "H -3.431 0.078 -1.549", "H -1.838 0.305 -0.746", "H -1.970 0.458 -2.534", "H 2.802 -1.148 0.434", "H 4.284 0.036 1.406", "H 3.855 -1.128 -0.711", "H 3.387 0.854 2.346", "H 1.377 3.759 1.641", "H 1.483 1.888 3.039"], "saddle 2": ["Si 3.215 -0.594 2.079", "O 2.769 0.927 1.682", "Si 1.897 1.658 0.419", "O 2.415 0.665 -0.805", "Si 2.475 0.683 -2.449", "Si 0.508 3.335 -1.526", "O -0.353 0.345 3.437", "C -1.337 -0.742 -1.701", "N -1.071 -1.942 -0.842", "C -1.880 -3.100 -1.341", "C -1.451 -1.634 0.575", "C 0.387 -2.286 -0.902", "O -2.957 0.795 2.680", "O -2.149 1.997 0.338", "O 0.397 1.351 1.052", "H 2.078 -1.547 1.973", "H 4.313 -1.087 1.206", "H 3.699 -0.590 3.483", "H 2.498 2.998 0.545", "H 3.272 -0.514 -2.823", "H 1.143 0.566 -3.082", "H 3.168 1.886 -2.968", "H -0.623 3.165 -2.534", "H 1.399 4.269 -2.334", "H -0.145 4.383 -0.632", "H -0.151 -0.603 3.445", "H -2.404 -0.501 -1.641", "H -1.055 -0.985 -2.732", "H -0.737 0.094 -1.330", "H -1.588 -3.307 -2.377", "H -1.674 -3.969 -0.704", "H -2.942 -2.831 -1.289", "H -1.256 -2.522 1.188", "H -0.845 -0.791 0.919", "H -2.515 -1.375 0.602", "H 0.652 -2.502 -1.943", "H 0.961 -1.430 -0.532", "H 0.563 -3.164 -0.270", "H -2.055 0.602 3.042", "H -3.368 1.386 3.328", "H -2.524 1.627 1.175", "H -2.309 2.951 0.388", "H -0.438 1.655 0.623", "H 0.015 0.680 2.578"], "intermediate 2": ["Si -0.339 3.384 0.990", "O -1.383 2.202 0.522", "Si -2.720 1.312 0.800", "O -2.893 1.103 2.405", "Si -2.460 0.547 3.890", "Si 1.211 -0.464 2.570", "O -0.930 -3.226 -1.567", "C 2.044 0.098 -3.290", "N 1.937 -0.050 -1.804", "C 0.525 0.219 -1.376", "C 2.856 0.927 -1.135", "C 2.320 -1.446 -1.412", "O -2.684 -1.248 -2.577", "O -1.137 -2.086 0.954", "O -2.638 -0.116 0.021", "H -0.301 3.483 2.468", "H 1.005 3.072 0.462", "H -0.798 4.678 0.427", "H -3.895 2.023 0.279", "H -1.150 1.110 4.287", "H -3.499 0.986 4.852", "H -2.393 -0.933 3.881", "H 1.203 1.056 2.469", "H 1.398 -0.553 4.083", "H 2.679 -0.662 2.190", "H -1.331 -4.107 -1.523", "H 3.081 -0.100 -3.587", "H 1.759 1.122 -3.559", "H 1.366 -0.623 -3.762", "H -0.133 -0.503 -1.869", "H 0.262 1.241 -1.669", "H 0.463 0.108 -0.287", "H 3.882 0.715 -1.458", "H 2.561 1.940 -1.432", "H 2.763 0.806 -0.050", "H 1.641 -2.145 -1.913", "H 3.356 -1.623 -1.725", "H 2.226 -1.538 -0.324", "H -2.083 -1.982 -2.322", "H -2.755 -0.729 -1.750", "H -1.610 -2.617 1.615", "H -0.946 -2.891 -0.640", "H -2.077 -0.860 0.391", "H -0.384 -1.628 1.473"], "saddle 3": ["Si -4.441 0.490 -1.586", "O -2.882 0.221 -2.023", "Si -1.348 0.692 -2.303", "O -0.462 -0.701 -2.360", "Si 0.941 -1.317 -2.986", "Si 2.078 2.647 -1.481", "O -1.961 1.446 1.311", "C 2.991 -0.444 0.950", "N 1.789 -0.489 1.843", "C 0.631 -1.078 1.095", "C 1.441 0.901 2.285", "C 2.091 -1.334 3.042", "O -0.829 1.672 -1.130", "O -1.856 -2.662 -0.655", "O -2.972 -1.097 1.362", "H -4.505 1.432 -0.443", "H -5.181 1.068 -2.735", "H -5.053 -0.803 -1.207", "H -1.265 1.320 -3.637", "H 1.399 -0.474 -4.116", "H 1.981 -1.356 -1.936", "H 0.661 -2.692 -3.461", "H 2.304 3.785 -2.459", "H 3.031 1.618 -2.057", "H 2.904 3.139 -0.310", "H -2.724 2.042 1.281", "H 2.749 0.162 0.070", "H 3.238 -1.468 0.646", "H 3.822 0.004 1.507", "H 0.906 -2.084 0.759", "H 0.407 -0.437 0.237", "H -0.232 -1.121 1.768", "H 1.225 1.504 1.395", "H 0.559 0.848 2.933", "H 2.296 1.316 2.831", "H 1.205 -1.353 3.687", "H 2.337 -2.347 2.701", "H 2.943 -0.893 3.574", "H 0.278 2.059 -1.224", "H -1.523 1.554 0.426", "H -1.406 -2.029 -1.243", "H -2.235 -2.101 0.060", "H -2.595 -0.180 1.364", "H -2.738 -1.464 2.227"], "the products' complex": ["Si -1.862 1.256 2.305", "O -1.331 -0.219 1.843", "Si -1.449 -1.577 0.909", "O 0.117 -2.019 0.618", "Si 1.371 -3.047 0.820", "Si 0.772 -0.950 4.292", "O -2.250 -1.348 -0.437", "C -0.028 1.464 -1.344", "N 1.441 1.317 -1.082", "C 1.956 0.110 -1.806", "C 1.677 1.152 0.390", "C 2.161 2.537 -1.570", "O -2.489 0.255 -3.873", "O -3.576 0.722 -1.332", "O -1.176 -1.961 -2.754", "H -0.716 2.040 2.822", "H -2.464 1.985 1.161", "H -2.880 1.121 3.376", "H -2.029 -2.627 1.783", "H 0.949 -4.254 1.574", "H 2.465 -2.371 1.559", "H 1.879 -3.459 -0.512", "H 1.723 -1.225 5.400", "H 0.313 -2.241 3.729", "H -0.385 -0.198 4.833", "H -1.545 -1.749 -1.839", "H -0.539 0.558 -1.002", "H -0.394 2.339 -0.795", "H -0.178 1.596 -2.421", "H 1.425 -0.771 -1.429", "H 1.768 0.239 -2.878", "H 3.031 0.019 -1.612", "H 1.140 0.262 0.732", "H 1.303 2.045 0.904", "H 2.755 1.038 0.558", "H 1.769 3.409 -1.035", "H 1.985 2.637 -2.648", "H 3.232 2.414 -1.367", "H -2.914 0.533 -3.030", "H -1.968 -0.533 -3.598", "H -3.062 -0.046 -0.925", "H -3.233 1.514 -0.892", "H 1.458 -0.151 3.253", "H -0.222 -1.813 -2.681"]}, "run_times": ["search by a learned potential (OrbMol-v2) plus a model of solvation (44 atoms): 1,496 s on 32 vCPUs (AMD EPYC).", "convergence of saddles, with the descents to their ends, by B3LYP-D4 in C-PCM water, in PySCF, 5 runs (44 atoms): 1,669 to 6,529 s each on 16 vCPUs (AMD EPYC, Intel Xeon).", "relaxation of the lowest candidates by B3LYP-D4 in C-PCM water, in PySCF, 4 runs (44 atoms): 1,315 to 1,692 s each on 16 vCPUs (AMD EPYC, Intel Xeon).", "vibrations by B3LYP-D4 in C-PCM water, in PySCF, 14 runs (44 atoms): 951 to 2,591 s each on 32 vCPUs (AMD EPYC, Intel Xeon).", "def2-TZVPD single points in PySCF, in four functionals in SMD water, and in ωB97M-V also in C-PCM and a vacuum, 9 runs (44 atoms): 1,452 to 2,688 s each on 8 vCPUs (AMD EPYC, Intel Xeon).", "search by a learned potential (OrbMol-v2) plus a model of solvation, 3 runs (14 to 28 atoms): 121 to 2,044 s each on 16 vCPUs (AMD EPYC).", "relaxation of the lowest candidates by B3LYP-D4 in C-PCM water, in PySCF, 4 runs (3 to 16 atoms): 15 to 212 s each on 4 vCPUs (AMD EPYC).", "vibrations by B3LYP-D4 in C-PCM water, in PySCF, 3 runs (14 to 28 atoms): 137 to 659 s each on 16 vCPUs (AMD EPYC).", "relaxation of the lowest candidates by B3LYP-D4 in C-PCM water, in PySCF (28 atoms): 419 s on 8 vCPUs (AMD EPYC).", "search by a learned potential (OrbMol-v2) plus a model of solvation, 2 runs (3 to 5 atoms): 10 to 16 s each on 4 vCPUs (AMD EPYC).", "vibrations by B3LYP-D4 in C-PCM water, in PySCF, 2 runs (3 to 5 atoms): 7 to 13 s each on 4 vCPUs (AMD EPYC).", "def2-TZVPD single points in PySCF, in four functionals in SMD water, and in ωB97M-V also in C-PCM and a vacuum, 5 runs (3 to 28 atoms): 18 to 758 s each on 4 vCPUs (AMD EPYC)."]}